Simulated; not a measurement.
{"formula": "RbZn2(HPO4)(PO4)", "space_group": "P-1", "property": "point defect", "of": {"defect": "Al on Zn's site", "site": ["Zn", "2i", 0.1144, 0.1166, 0.7734]}, "method": {"name": "DD-RSH-CAM supercell at one k-point, with the atoms held where r²SCAN left them after a search in PBEsol, and corrected for its size", "program": "VASP 6.6.1, with our DFT code for the band gap and the permittivities, and pydefect 0.10.1 for the correction", "known_error": "Seventeen donors' levels were 0.19 eV from measured ones on average, but the six deeper than 0.1 eV were 0.4 off and the worst 1.7."}, "notes": ["VASP then ran DD-RSH-CAM on four of the defect's structures and on the perfect cell, with the atoms held. Those are the states that were stable in r²SCAN or might become so, and the hybrid hasn't tested any other charge. The valence-band top is the perfect cell's highest level, moved by r²SCAN's step from its k-point to the true top, and the gap of 9.1 eV is DD-RSH-CAM's by our DFT code. DD-RSH-CAM's share of exact exchange falls from 100% at short range to 42% at long range, which is the inverse of the crystal's electronic permittivity, and is half way between at 0.4 Å.", "Only the nearest neighbours are listed, so longer bonds may be left out.", "In our tests on nine oxides of Zn, Cd or main-group metals, DD-RSH-CAM's gap was always wider than the measured one, by 0.7 eV on average. So this gap may be too wide, and levels may lie nearer one edge or both than is given.", "The remaining notes are on the crystal's structure and ground state.", "The gap in r²SCAN is typically 20 to 30% too narrow, by our tests."], "caution": "Some of these results are doubtful; see the notes after them.", "structure": {"cell": {"a": 5.237, "b": 8.87, "c": 9.76, "alpha": 75.36, "beta": 77.3, "gamma": 73.74}, "sites": [["Rb", "2i", 0.2079, 0.2064, 0.3213], ["Zn", "2i", 0.1144, 0.1166, 0.7734], ["Zn", "2i", 0.3094, 0.3887, 0.8883], ["H", "2i", 0.44, 0.5797, 0.5963], ["P", "2i", 0.17, 0.7443, 0.9506], ["P", "2i", 0.3876, 0.7471, 0.3862], ["O", "2i", 0.0282, 0.2686, 0.9021], ["O", "2i", 0.0706, 0.9046, 0.8528], ["O", "2i", 0.0849, 0.7971, 0.3863], ["O", "2i", 0.1475, 0.6116, 0.8823], ["O", "2i", 0.4285, 0.6951, 0.5493], ["O", "2i", 0.4557, 0.7265, 0.9757], ["O", "2i", 0.4732, 0.3983, 0.6844], ["O", "2i", 0.4834, 0.1119, 0.6801]], "relaxed_in": "r²SCAN", "starting_structure": "a measured one from the Crystallography Open Database"}, "values": {"host_band_gap_eV": 9.15, "stable_charges": [1, -1], "transition_levels": [{"charges": "+1/-1", "above_valence_band_eV": 7.81, "below_conduction_band_eV": 1.34}]}, "ground_state": {"method": "r²SCAN", "program": "our DFT code", "energy_above_hull_meV_per_atom": 0, "magnetic_order": "none"}, "notes_on_the_results": {"notes": ["Charges from +1 to −1 were calculated, in a supercell of 84 atoms whose images lie 11.4 Å apart. There, at one mean-value k-point, away from Γ, VASP relaxed 13 defect structures with PBEsol, and then, with r²SCAN, the best at each charge that the defect held. A relaxation stops, often at its first step in the second functional, once it is predicted to gain under 4 meV more in the first or 8 meV in the second, and that gain is counted. One that runs out of steps may have up to 50 meV left. The size correction (after Kumagai and Oba) uses a static permittivity of 5.0 to 5.9 by axis. Of two sites it is on the one that is lowest at a charge of +1, by 0.17 eV in PBEsol. Its other charges were started only there, and on another site its levels may differ.", "As the Fermi level rises through the gap, the defect's charge goes from +1 to −1. (+1/−1) lies 7.81 eV above the valence-band top and 1.34 eV below the conduction-band bottom. It takes more than one electron at once (negative U), and there the charge 0 lies 0.41 eV higher.", "Counting from the valence-band top, the study from r²SCAN's energies, in HSE06's gap of 6.0 eV, has (+1/0) at 4.86 eV; (0/−1) unsettled at 5.48 eV. That puts (+1/0) 1.10 eV below HSE06's conduction-band bottom. That study's energy at a charge of 0 isn't plain r²SCAN's, whose self-interaction tends to spread a carrier. The trapped electron's energy is taken from its orbital, as calculated in the same structure without that carrier. Not all of that study's levels are settled.", "At a charge of +1, it has 4 O at 1.73 to 1.76 Å, where Zn had 4 O at 1.90 to 1.97 Å. At a charge of −1, it has 4 O at 1.86 to 1.91 Å, where Zn had 4 O at 1.90 to 1.97 Å, and lies 0.5 Å off the site, and one O atom has moved 1.5 Å off its site.", "At a charge of −1, DD-RSH-CAM leaves a force of 0.9 eV/Å, net of any in the perfect cell, on an atom, so that state might gain up to some tenths of an eV by relaxing. With self-interaction taken out, the study in r²SCAN traps an electron 1.10 eV from the conduction-band bottom, at a charge of 0. Methods can differ by half an eV or more on such a carrier, even on one structure."]}, "run_times": {"this_property": ["Our DFT code, r²SCAN DFPT permittivity and Born charges with their ground state (28 atoms, 24 k-points, further k-points of its own for the field's response): 36 s on 16 vCPUs (Intel Xeon).", "Our DFT code, RPA@r²SCAN dielectric matrix at one q-point with its ground state (28 atoms, 2 k-points, 1,734 empty bands, 150 eV screening cutoff): 86 s on 16 vCPUs (Intel Xeon).", "Our DFT code, DD-RSH-CAM single point (28 atoms, 18 k-points): 2.4 min on 16 vCPUs (AMD EPYC).", "Our DFT code, DD-RSH-CAM's screened stand-in single point with band energies (28 atoms, 18 k-points, bands at 1 k-point): 2.8 min on 16 vCPUs (AMD EPYC).", "Our DFT code, r²SCAN single point (28 atoms, 24 k-points): 17 s on 4 vCPUs (AMD EPYC).", "Our DFT code, HSE06 single point with band energies (28 atoms, 18 k-points, bands at 1 k-point): 3.2 min on 16 vCPUs (AMD EPYC).", "Our DFT code, r²SCAN single point with band energies (28 atoms, 56 k-points, bands at 4 k-points): 9 s on 16 vCPUs (AMD EPYC).", "Our DFT code, r²SCAN DFPT Γ-point phonons, permittivity and Born charges with their ground state (28 atoms, 24 k-points, further k-points of its own for the field's response): 86 s on 16 vCPUs (AMD EPYC).", "pydefect, finite-size charge corrections, 17 runs: 2 to 4 s each on 4 vCPUs (AMD EPYC), summing to 45 s.", "Its runs, timed or not, include those on the perfect crystal, and the semilocal search for the defect's structures."]}}